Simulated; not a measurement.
{"property": "how strain changes a point defect's energies", "host": "fcc Cu", "formula": "Cu", "defect": "Mo on a site of Cu", "symbol": "Mo_Cu", "method": "Plane-wave PAW DFT, in a supercell of 108 sites with 6×6×6 k-points, Methfessel–Paxton smearing of 0.2 eV and the defect's own symmetry, at 0 K and without vibrations, dispersion or spin–orbit coupling. It started on that site and was rattled and relaxed, and no other site was searched. PBEsol relaxed the atoms to 0.005 eV/Å without strain, and to 0.01 at each strain of the series. r²SCAN and RPBE each moved the atoms again, without strain. Each method has its own lattice and elastic constants, and its cutoff's middle is 390 eV in PBEsol, 450 eV in r²SCAN and 390 eV in RPBE. Each relaxed cell was searched for lower electronic states of that symmetry. A strained one starts from the unstrained structure and magnetic order, so another form may come lower under strain. Dipoles come from the stress less the perfect supercell's, averaged over the defect's own symmetry.", "known_error": "On about 4×4×4 k-points the main method (PBEsol, or RPBE in Fe, Co and Ni) missed 63 measured volumes of solutes and vacancies in elemental metals by just over 25% of their mean size on average, with every clear sign right, which narrowly fails a mark that was set beforehand. It was worst in iron and for both vacancies that were checked, whose contractions came out about twice the measured ones. No compound was checked. The series' departures from straight lines depend on the k-mesh, and are unsure.", "definitions": "Strain and stress are positive in tension. The conventional cell's a lies along x and its b in the plane of x and y, and tensors are listed as xx, yy, zz, yz, xz and xy. The elastic dipole is minus the formation energy's slope in the strain, with the atoms' chemical potentials fixed. The relaxation volume is that energy's slope in the pressure, where 1 Å³ is 6.24 meV/GPa. It's the crystal's change of volume at a fixed number of sites. An atom's listed neighbours are only its nearest, and may leave out bonds that are over about a tenth longer. Under biaxial strain the crystal is a film on the named plane with a free face, and under uniaxial stress a bar along the named direction with free sides, both by linear elasticity.", "notes": [], "host_crystal": {"space_group": "Fm-3m", "a_b_c_Å": {"PBEsol": [3.563, 3.563, 3.563], "r²SCAN": [3.576, 3.576, 3.576], "RPBE": [3.673, 3.673, 3.673]}, "volume_per_atom_Å3": {"PBEsol": 11.31, "r²SCAN": 11.43, "RPBE": 12.39}, "bulk_modulus_GPa": {"PBEsol": 168, "r²SCAN": 163, "RPBE": 124}, "elastic_constants_in_PBEsol_GPa": {"C11": 210, "C12": 148, "C44": 93}}, "structure_in_PBEsol": {"point_group_within_0.04_Å": "m-3m", "in_words": "One Mo has 12 Cu at 2.56 Å, and lies on a site of Cu, which in the perfect crystal has 12 neighbours at a mean 2.52 Å.", "nearest_atoms_Å": ["Mo 0.00 0.00 0.00", "Cu 1.81 1.81 0.00", "Cu 1.81 0.00 1.81", "Cu 1.81 0.00 -1.81", "Cu -1.81 1.81 0.00", "Cu -1.81 -1.81 0.00", "Cu 0.00 -1.81 -1.81", "Cu -1.81 0.00 1.81", "Cu 0.00 1.81 1.81", "Cu 0.00 -1.81 1.81", "Cu 1.81 -1.81 0.00", "Cu -1.81 0.00 -1.81", "Cu 0.00 1.81 -1.81"]}, "Bader_charges_and_volumes_in_PBEsol": "Mo +0.53 e and 13.9 Å³", "elastic_dipole_eV": {"PBEsol": [5.7, 5.7, 5.7, 0.0, 0.0, 0.0], "r²SCAN": [5.8, 5.8, 5.8, 0.0, 0.0, 0.0], "RPBE": [3.9, 3.9, 3.9, 0.0, 0.0, 0.0]}, "relaxation_volume_Å3": {"PBEsol": 5.4, "r²SCAN": 5.7, "RPBE": 5.0}, "slopes_of_the_formation_energy": {"meV_per_%_of_biaxial_strain": {"(1 1 1)": {"PBEsol": -72, "r²SCAN": -74, "RPBE": -51}}, "meV_per_%_of_strain_under_uniaxial_stress": {"[1 0 0]": {"PBEsol": -10, "r²SCAN": -10, "RPBE": -7}}}, "agreement_of_the_methods": "Each of the defect's volumes and slopes has 3 methods. Of the 3 that aren't close to zero, they agree on every sign, and their range is a median 26% of the largest size.", "series_in_PBEsol": {"hydrostatic_pressure": {"volume_change_%": [-1.5, 0.0, 1.5], "pressure_GPa": [2.62, 0.0, -2.42], "defect": {"change_in_formation_energy_meV": [88, 0, -82], "mean_distance_from_Mo_to_its_12_nearest_Cu_Å": [2.548, 2.561, 2.573]}}, "biaxial_strain_on_(1 1 1)": {"strain_%": [-2.0, -1.0, 0.0, 1.0, 2.0], "stress_GPa": [-7.39, -3.45, 0.0, 3.0, 5.59], "volume_change_per_unit_strain": 1.28, "defect": {"change_in_formation_energy_meV": [142, 71, 0, -72, -144], "mean_distance_from_Mo_to_its_12_nearest_Cu_Å": [2.541, 2.551, 2.561, 2.57, 2.58]}}, "uniaxial_stress_along_[1 0 0]": {"strain_%": [-1.0, 0.0, 1.0], "stress_GPa": [-0.84, 0.0, 0.92], "volume_change_per_unit_strain": 0.17, "defect": {"change_in_formation_energy_meV": [6, 0, -14], "mean_distance_from_Mo_to_its_12_nearest_Cu_Å": [2.559, 2.561, 2.562]}}}, "run_times": ["PBEsol relaxation, in the DFT code (108 atoms): 73 s on 16 vCPUs (AMD EPYC).", "PBEsol relaxation and search for lower states of the perfect supercell, in the DFT code (108 atoms): 97 s on 16 vCPUs (AMD EPYC).", "PBEsol relaxation and search for lower states, in the DFT code (108 atoms): 229 s on 16 vCPUs (AMD EPYC).", "PBEsol relaxations and searches for lower states under strain of the perfect supercell, in the DFT code, 3 runs (108 atoms): 188 to 778 s each on 16 vCPUs (AMD EPYC).", "PBEsol relaxations and searches for lower states under strain, in the DFT code, 3 runs (108 atoms): 451 to 2,765 s each on 16 vCPUs (AMD EPYC, Intel Xeon).", "r²SCAN relaxation and search for lower states of the perfect supercell, in the DFT code (108 atoms): 186 s on 16 vCPUs (AMD EPYC).", "r²SCAN relaxation and search for lower states, in the DFT code (108 atoms): 490 s on 16 vCPUs (AMD EPYC).", "RPBE relaxation and search for lower states of the perfect supercell, in the DFT code (108 atoms): 114 s on 16 vCPUs (AMD EPYC).", "RPBE relaxation and search for lower states, in the DFT code (108 atoms): 305 s on 16 vCPUs (AMD EPYC)."]}